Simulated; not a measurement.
{"formula": "Li4Ca2MgSi2N6", "space_group": "C2/m", "property": "point defect", "of": {"defect": "Zn on Li's site"}, "method": {"name": "HSE06 supercell at one k-point, with the atoms held where r²SCAN left them after a search in PBEsol, and corrected for its size", "program": "VASP 6.6.1, with our DFT code for the band gap and the permittivities, and pydefect 0.10.1 for the correction"}, "notes": ["Charges from +1 to −1 were calculated, in a supercell of 90 atoms whose images lie 9.8 Å apart. There, at one mean-value k-point, away from Γ, VASP relaxed eleven defect structures with PBEsol, and then, with r²SCAN, the best at each charge that the defect held. A relaxation stops, often at its first step in the second functional, once it is predicted to gain under 4 meV more in the first or 8 meV in the second, and that gain is counted. One that runs out of steps may have up to 50 meV left. The size correction (after Kumagai and Oba) uses a static permittivity of 10 to 31 by axis.", "Only the nearest neighbours are listed, so longer bonds may be left out.", "The remaining notes are on the crystal's structure and ground state.", "The gap in r²SCAN is typically 20 to 30% too narrow, by our tests."], "caution": "Some of these results are doubtful; see the notes after them.", "structure": {"cell": {"a": 5.876, "b": 9.774, "c": 5.597, "beta": 94.88}, "sites": [["Li", "8j", 0.1611, 0.1711, 0.6244], ["Ca", "4g", 0, 0.3221, 0], ["Mg", "2a", 0, 0, 0], ["Si", "4i", 0.3213, 0, 0.3674], ["N", "4i", 0.378, 0, 0.6873], ["N", "8j", 0.1776, 0.1442, 0.2521]], "relaxed_in": "r²SCAN", "starting_structure": "a calculated one from the Materials Project"}, "values": {"host_band_gap_eV": 4.59, "stable_charges": null, "transition_levels": [{"charges": "+1/-1", "above_valence_band_eV": null, "below_conduction_band_eV": null}]}, "ground_state": {"method": "r²SCAN", "program": "our DFT code", "energy_above_hull_meV_per_atom": 0, "magnetic_order": "none"}, "notes_on_the_results": {"notes": ["VASP then ran HSE06 on four of the defect's structures and on the perfect cell, with the atoms held. Those are the states that were stable in r²SCAN or might become so, and the hybrid hasn't tested any other charge. The valence-band top is the perfect cell's highest level, moved by r²SCAN's step from its k-point to the true top, and the gap of 4.6 eV is HSE06's by our DFT code.", "As the Fermi level rises through the gap, the defect's charge seems to go from +1 to −1. (+1/−1) isn't settled: at a charge of 0, the study in r²SCAN, with self-interaction taken out, traps its electron, and the hybrid binds it less than that study does, and by under 0.6 eV if at all, on a structure from that study. Whatever that state's energy, the charges +1 and −1 cross 4.18 eV above the valence-band top and 0.41 eV below the conduction-band bottom, so the donor level is at least that deep. The charge of −1 may not be stable at all, since the state at a charge of 0 may lie lower.", "Counting from the valence-band top, the study from r²SCAN's energies, in the same gap, has (+1/0) at 3.78 eV; (0/−1) unsettled at 4.50 eV. That study's energy at a charge of 0 isn't plain r²SCAN's, whose self-interaction tends to spread a carrier. The trapped electron's energy is taken from its orbital, as calculated in the same structure without that carrier. Not all of that study's levels are settled.", "At a charge of +1, it has 4 N at 2.06 to 2.16 Å, 2 Li at 2.35 to 2.49 Å and 1 Si at 2.54 Å, where Li had 4 N at 2.11 to 2.18 Å, 2 Li at 2.25 to 2.38 Å and 1 Si at 2.45 Å. At a charge of −1, it has 4 N at 2.24 to 2.46 Å, 2 Li at 2.38 to 2.57 Å, 1 Si at 2.58 Å, 2 Ca at 2.62 to 2.69 Å and 1 Mg at 2.64 Å, where Li had 4 N at 2.11 to 2.18 Å, 2 Li at 2.25 to 2.38 Å, 1 Si at 2.45 Å and 2 Ca at 2.77 to 2.80 Å.", "With self-interaction taken out, the study in r²SCAN traps an electron 0.80 eV from the conduction-band bottom, at a charge of 0. Methods can differ by half an eV or more on such a carrier, even on one structure.", "These further numbers aren't settled. A state at a charge of 0 isn't counted, since a carrier is bound less than in r²SCAN with its self-interaction taken out. If it is counted, then by HSE06's own states, at +1, 0 and −1, the metastable (+1/0) lies 0.39 eV below the conduction-band bottom.", "HSE06 often makes so wide a gap too narrow, by a few tenths of an eV or, in the widest, by over 2 eV, so levels may lie further from one edge or both than is given, and one just inside the true gap may be missed."], "on_the_method": {"known_error": "Twenty donors' levels were 0.13 eV from measured ones on average, but the eight deeper than 0.1 eV were 0.3 off and the worst 1.2."}}, "run_times": {"this_property": ["Our DFT code, r²SCAN single point (15 atoms, 60 k-points): 8 s on 4 vCPUs (AMD EPYC).", "Our DFT code, HSE06 single point with band energies (15 atoms, 36 k-points, bands at 5 k-points): 34 s on 16 vCPUs (AMD EPYC).", "Our DFT code, r²SCAN single point with band energies (15 atoms, 126 k-points, bands at 4 k-points): 12 s on 4 vCPUs (AMD EPYC).", "Our DFT code, r²SCAN DFPT Γ-point phonons, permittivity and Born charges with their ground state (15 atoms, 60 k-points, further k-points of its own for the field's response): 26 s on 16 vCPUs (AMD EPYC).", "Our DFT code, r²SCAN DFPT Γ-point phonons with their ground state (15 atoms, 240 k-points): 39 s on 16 vCPUs (AMD EPYC).", "pydefect, finite-size charge corrections, 17 runs: 2 to 5 s each on 4 vCPUs, summing to 40 s.", "Its runs, timed or not, include those on the perfect crystal, and the semilocal search for the defect's structures."]}}